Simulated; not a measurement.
{"formula": "Cs2Cd2F7", "space_group": "C2/m", "property": "magnetic ground state among collinear orders", "method": {"name": "r²SCAN", "program": "dft", "known_error": "On oxides and halides that come out as metals without a U in our tests, it told rightly whether a magnet has a net moment or is an antiferromagnet in 25 of 44, and gave moments to 32 of 38 that have no magnetic order. Its competing phases and elements may have used any of our builds. Put on one zero, their energies agreed within 0.13 meV per atom in nine of ten, but about one magnetic run in fifty ended in another state."}, "notes": ["The moments are spins alone, and a site's is that within a sphere whose radius is about 0.4 of its atom's shortest bond.", "A label such as F1 counts that element's sites, in the structure's order.", "r²SCAN can give a metal moments that are too large, or that the real one lacks, and can choose the wrong order."], "caution": "Some of these results are doubtful; see the notes after them.", "values": {"magnetic_order": "ferromagnetic", "kind_of_order_is_decided_in_this_method": false, "net_moment_μB_per_formula_unit": 1.0, "magnetisation_T": 0.053, "site_moments_μB": {"Cd": 0.11, "F1": 0.14, "F2": 0.05, "F3": 0.14}, "spin_polarisation_at_fermi_level_percent": -100, "whole_band_gap_of_the_insulating_spin_eV": 5.16, "list_of_orders": [{"order": "parallel spins", "energy_meV_per_magnetic_atom": 0}, {"order": "no moments", "energy_meV_per_magnetic_atom": 46}]}, "structure": {"cell": {"a": 7.391, "b": 13.901, "c": 4.474, "beta": 108.17}, "sites": [["Cs", "4g", 0, 0.1848, 0], ["Cd", "4i", 0.3115, 0, 0.6554], ["F", "2c", 0, 0, 0.5], ["F", "4i", 0.3657, 0, 0.1833], ["F", "8j", 0.211, 0.3515, 0.3513]], "relaxed_in": "r²SCAN", "starting_structure": "a calculated one from the Alexandria database"}, "ground_state": {"method": "r²SCAN", "program": "dft", "energy_above_hull_meV_per_atom": 69}, "notes_on_the_results": {"notes": ["By their coarse meshes of k-points, the list's energies can be several meV off.", "The polarisation is averaged over about 0.1 eV, and is negative since it favours the minority spin.", "The magnetic order is undecided, since a rougher run with opposed spins, which are slight within the atomic spheres, ended near or below parallel spins and wasn't followed up. The values are for the lowest of the other states. The pairs that F bridges at over 140° are Cd–F–Cd at 4.38 Å (180°) and 4.47 Å (161°).", "No state is clearly lower than this one, of those found from seven collinear starts. The list's distances and energies, per Cd, are from rougher runs with fewer k-points, on the structure relaxed from parallel spins. With the two compared states relaxed and with the full k-points, the best other state lies 43 meV per Cd higher. One rougher run, whose opposed spins are slight within the atomic spheres, ended 1.8 meV per Cd above parallel spins, and isn't counted among the other states. So parallel spins may lead by less or not at all.", "It is a half-metal, with its gap in the majority spin. The crystal's carriers and moments are those of holes in its anions' p bands. A functional without exact exchange spreads such holes too far, and so can a hybrid on the same symmetric structure. A real crystal would probably trap them, on single anions or in bonds between two, and not be a magnetic metal."]}}